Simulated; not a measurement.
{"formula": "PbBiSbO6", "space_group": "P-31c", "property": "refractive index and optical absorption", "method": {"name": "r²SCAN by independent particles, moved to HSE06's gap, without excitons, local fields, phonons or spin–orbit coupling", "program": "dft", "known_error": "In our tests on 54 crystals with direct gaps over 1.2 eV, it missed the refractive index measured below the gap by 3% on average, while Abbe numbers were about a quarter too high, and absorption near the edge was often only half the measured."}, "notes": ["If p, d or f levels of Pb, Bi and Sb form a band edge, spin–orbit coupling mixes them, which can shrink the spread between polarisations.", "The onsets share the error of HSE06's gap. In our tests on 56 compounds of Tl, Pb or Bi, HSE06 without spin–orbit coupling missed the measured gap by 0.5 eV on average, and was usually too wide.", "The remaining notes are on the crystal's structure and ground state.", "The gap in r²SCAN is typically 20 to 30% too narrow, by our tests.", "With spin–orbit coupling a gap in r²SCAN is usually too narrow, so it needn't be nearer the real one than the gap without."], "caution": "Some of these results are doubtful; see the notes after them.", "values": {"refractive_index_at_long_wavelengths": 2.23, "electronic_permittivity": 4.98, "refractive_index_at_589_nm": 2.35, "refractive_index_at_589_nm_by_polarisation": {"across c": 2.36, "along c": 2.33}, "birefringence_at_long_wavelengths": 0.059, "birefringence_at_589_nm": 0.038, "abbe_number": null, "onset_of_direct_absorption_at_1_per_μm_eV": 2.88, "onset_above_band_gap_eV": 0.46, "onset_of_direct_absorption_at_10_per_μm_eV": 3.34, "direct_absorption_at_589_nm_per_μm": 0, "efficiency_of_an_ideal_solar_cell_0.5_μm_thick_by_direct_absorption_percent": 4.8}, "structure": {"cell": {"a": 5.491, "c": 9.83}, "sites": [["Pb", "2c", "1/3", "2/3", 0.25], ["Bi", "2b", 0, 0, 0], ["Sb", "2d", "2/3", "1/3", 0.25], ["O", "12i", 0.0243, 0.3716, 0.6368]], "relaxed_in": "r²SCAN", "starting_structure": "a calculated one from the Alexandria database"}, "ground_state": {"method": "r²SCAN", "program": "dft", "energy_above_hull_meV_per_atom": 37, "magnetic_order": "none"}, "notes_on_the_results": {"notes": ["Every transition is moved up by 0.68 eV, which makes the least direct gap 2.87 eV, as in HSE06. The band gap in HSE06 is 2.42 eV, and without phonons nothing is absorbed between the two.", "The transition across r²SCAN's least direct gap, at Γ, is allowed: its Kane energy 2|p|²/m is 1.90 eV, as a mean over polarisations (0.00 across c and 5.7 along c).", "Some polarisation reaches 1 per μm at 2.87 eV, and at 3.20 eV all of them do, a spread of 0.32 eV. By axis, it is first reached at 3.20 eV across c and 2.87 eV along c.", "Up to 10 eV, the mean ε₂, smoothed by 0.1 eV, has peaks of 2.9 at 3.6 eV, 4.5 at 4.8 eV and 5.7 at 7.2 eV.", "The mean index rises by 0.1183 from 656 to 486 nm, for an Abbe number of 11.4, which doesn't count, since with phonons the crystal would absorb some of that light across its indirect gap.", "Sunlight (AM1.5G) offers 7.2 mA/cm² above the band gap of 2.42 eV, of which a film 500 nm thick on a mirror, with no reflection at its front, absorbs 2.5 by direct transitions. With only the radiative loss of a perfect absorber with that gap, a film's efficiency would be 4.8%. With so indirect a gap a real film also absorbs with a phonon's help, as silicon does, and could be far more efficient.", "Spin–orbit coupling, which is left out, narrows the least direct gap by 0.17 eV, and may move the onsets by as much."]}, "run_times": {"this_property": ["HSE06 single point with band energies (18 atoms, 48 k-points, bands at 1 k-point): 42 s on 16 vCPUs (Intel Xeon).", "r²SCAN single point with independent-particle optics (18 atoms, 75 k-points, 135 bands, k·p interpolation between the k-points): 58 s on 4 vCPUs (Intel Xeon).", "r²SCAN single point with independent-particle optics (18 atoms, 75 k-points, 1 k-point for the optics, 27 empty bands): 17 s on 4 vCPUs (Intel Xeon).", "Together these used 16 vCPU-minutes."]}}